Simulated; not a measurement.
{"step": "CH3OH* → CH3* + OH*", "face": "ε-TaN(10-11)", "about": "Part of a network of reactions for the thermal atomic layer deposition of TaN on itself. The slab was cut from the crystal at rev-vdW-DF2's lattice (a = 5.210, c = 2.913 Å), and is 9.2 Å thick, with its lowest 58% of atoms held and N outermost. In rev-vdW-DF2 it had the lowest surface energy of 12 endings with the film's own formula, of 4 low-index faces that aren't polar, each in its smallest cell. In rev-vdW-DF2's tests of this slab with Cl, CO and an adatom, a finer k-mesh than the energies' moved an energy of adsorption by up to 0.02 eV (0.7%), a wider cell (where the site was the same) by 0.006 eV (0.3%), and more held layers by 0.03 eV (1.1%), where the percentages are of those energies' mean size. Vibrations are taken on a rigid slab, so by the reduced mass the stretch of a bond to one of its N, other than H's, can be a quarter or more too low. The film is taken to be this form of the crystal, though it may grow in another, or be amorphous.", "method": "Plane-wave PAW DFT in our DFT code. rev-vdW-DF2 made the structures and vibrations, from starts that learned potentials proposed, and r²SCAN+rVV10, optB88-vdW and RPBE are single points on those structures. optB88-vdW is close kin to rev-vdW-DF2, so their agreement shows little, and RPBE has no dispersion, so it binds large fragments too weakly. A star marks what is adsorbed. Each fragment is alone in its cell on a clean face, where a film that grows is crowded and rough. Energies are electronic, with no zero-point energy unless they say so. The slab is Ta48N48, with its lowest 56 atoms held, in a cell of 1.12 nm² by 25 Å, with a dipole correction. Its k-mesh is 2×2 shifted for structures and 3×3 shifted for energies, which are extrapolated from a Gaussian smearing of 0.2 eV. Each energy had a search for lower electronic states. rev-vdW-DF2's also tested for a magnet, and the other methods have spin only where it found one. Wavenumbers are with the slab held still, so by the reduced mass the stretch of a bond to one of its atoms is too low, by up to about half where that atom is much the lighter. Reactants and products are each at their lowest found, and apart, from runs that aren't among those timed here. Free molecules and solids were relaxed in rev-vdW-DF2 too, in cells and meshes of their own, and each method has one cutoff for them and the slab. Atoms count as bonded within 1.22 times the sum of their covalent radii plus 0.1 Å, and hollows of different stacking aren't told apart.", "search": "The learned potential PET-MAD began 18 scans and 40 guesses with the bonds half made, and refined the lowest, which it also tried at 24 other places. Another learned potential climbed from 32 copies of the lowest tops. DFT tried 4 of the lowest paths, and a lower one may exist. Moves between sites and conformers are taken to be faster than the step. One calculator jumped between all these structures, which is the likely cause of any warning on its trajectory's energy.", "known_errors": ["Against 15 barriers of small molecules on Ru, Rh, Ir and NiAl, derived from measurements (three are those of functionals that match molecular beams, one of them RPBE), the mean absolute error was 0.41 eV (46% of the mean size) in rev-vdW-DF2, 0.50 (55%) in r²SCAN+rVV10, 0.35 (39%) in optB88-vdW and 0.16 (18%) in RPBE. On average rev-vdW-DF2 put the 7 from the gas 0.56 eV (77%) too low, the 5 splittings on the surface 0.29 eV (31%) too low and the 3 recombinations 0.28 eV (22%) too high. In rev-vdW-DF2, 29 differences between them of over 0.2 eV (0.87 on average) were 58% off, and 86% had the right sign. So rev-vdW-DF2 missed our pass mark (0.2 eV and 25%, with differences under 50% off and 85% right in sign). RPBE met it. Trends between faces are barely tested. No measured case had a halogen, a precursor or a large ligand, or was on Mo or a silicide.", "A random 162 steps were searched again on PET-MAD alone, about three times as hard and from another seed. In rev-vdW-DF2 its top was over 0.1 eV lower (about 14% of a typical barrier) in 24, and that much higher in 11. Only 10 of the lower ones were converged saddles that lead to the products, and those were at most 0.5 eV lower.", "As a test of the program alone, VASP made r²SCAN+rVV10 single points on the same structures for 1099 steps of smaller fragments without spin. Its barriers differed from our DFT code's by a mean 0.004 eV (0.6% of their mean size), and by at most 0.03."], "outcome": "The top is a saddle that was converged on DFT's forces, with a negative curvature along its mode. DFT relaxations from its two sides gave the structures before and after it. Those could stop at 0.05 eV/Å, so either may be a shelf and no true minimum.", "top_above_the_reactants_eV": {"rev-vdW-DF2": 1.02, "r²SCAN+rVV10": 0.97, "optB88-vdW": 0.97, "RPBE": 1.13, "range": "0.16 eV, 16% of their mean size (0.05 eV without RPBE)"}, "top_above_the_free_molecule_eV": {"rev-vdW-DF2": -0.47, "r²SCAN+rVV10": -0.69, "optB88-vdW": -0.57, "RPBE": 0.27, "range": "0.96 eV, 192% of their mean size (0.22 eV without RPBE)", "signs": "differ, but only by RPBE's"}, "reaction_energy_eV": {"rev-vdW-DF2": -2.12, "r²SCAN+rVV10": -2.34, "optB88-vdW": -2.19, "RPBE": -2.01, "range": "0.33 eV, 15% of their mean size (0.22 eV without RPBE)", "signs": "agree"}, "rates": {"about": "By transition-state theory, at kT/h over the highest in free energy of the top and the two sides, with no tunnelling, diffusion or count of equivalent paths. Where two fragments meet, a constant is per site, and is to be multiplied by both coverages. The adsorbate's atoms vibrate harmonically on a rigid slab, with imaginary modes and those under 50 cm⁻¹ raised to that, which understates the entropy of what is loosely bound.", "°C": [200, 300, 400], "forward": {"rev-vdW-DF2_zero_point_change_to_the_top_eV": -0.14, "rev-vdW-DF2_prefactor_over_the_top_at_300_°C_per_s": "5.0e+12", "log10_rate_constant_per_s": {"rev-vdW-DF2": [3.3, 5.0, 6.2], "r²SCAN+rVV10": [3.7, 5.4, 6.6], "optB88-vdW": [3.8, 5.4, 6.6], "RPBE": [2.0, 4.0, 5.4], "range": [1.8, 1.4, 1.2], "range_without_RPBE": [0.5, 0.4, 0.4]}}, "backward": {"rev-vdW-DF2_zero_point_change_to_the_top_eV": 0.0, "rev-vdW-DF2_prefactor_over_the_top_at_300_°C_per_s": "1.6e+13", "log10_rate_constant_per_s": {"rev-vdW-DF2": [-20.2, -14.4, -10.2], "r²SCAN+rVV10": [-22.1, -15.9, -11.5], "optB88-vdW": [-20.4, -14.5, -10.3], "RPBE": [-20.2, -14.4, -10.2], "range": [1.9, 1.5, 1.3], "range_without_RPBE": [1.9, 1.5, 1.3]}}, "from_the_gas": {"about": "Of an ideal gas that is trapped at every collision, and then either leaves or takes this step, on 15 sites a nm².", "collisions_per_site_and_s_at_10_Pa": [14000.0, 13000.0, 12000.0], "log10_chance_per_collision": {"rev-vdW-DF2": [0.0, 0.0, -0.1], "r²SCAN+rVV10": [0.0, 0.0, 0.0], "optB88-vdW": [0.0, 0.0, 0.0], "RPBE": [-5.9, -5.4, -4.9], "range": [5.9, 5.4, 4.9], "range_without_RPBE": [0.0, 0.0, 0.1]}}}, "in_rev-vdW-DF2": {"apart": {"CH3OH*": "O to 1 Ta", "CH3*": "C to 1 Ta", "OH*": "O to 2 Ta"}, "along_the_path": {"before": {"eV_against_the_top_on_the_structures_mesh": -1.04, "parting_C1–O5_Å": 1.45, "bonded": "O to 1 Ta"}, "top": {"eV_against_the_top_on_the_structures_mesh": 0.0, "parting_C1–O5_Å": 1.97, "bonded": "O to 2 Ta"}, "after": {"eV_against_the_top_on_the_structures_mesh": -3.18, "parting_C1–O5_Å": 4.39, "bonded": "C to 1 Ta; O to 2 Ta"}}, "at_the_top": {"bonds_to_the_slab_Å": {"O5–Ta(s)": [2.12, 2.54]}, "own_bonds_Å": {"C1–H2": 1.09, "C1–H3": 1.09, "C1–H4": 1.09, "O5–H6": 0.99}, "bader_charge_e": -0.37, "bader_charges_e": {"C1": 0.0, "H2": 0.07, "H3": 0.03, "H4": 0.06, "O5": -1.1, "H6": 0.58}, "work_function_eV": {"clean": 4.28, "with_it": 3.93}, "d_band_centre_of_the_bonded_atoms_when_clean_eV": 0.88, "moment_of_the_cell_μB": 0.37, "largest_move_of_a_slab_atom_Å": 0.1, "wavenumbers_cm-1": "430i 91 102 145 163 226 365 609 628 703 923 1003 1366 1375 2983 3135 3172 3453", "structure_Å": "C1 0.00 0.00 2.08; H2 1.02 -0.29 1.84; H3 -0.80 -0.70 1.81; H4 -0.16 0.56 3.00; O5 -0.07 1.60 0.92; H6 -0.96 1.96 1.14; Ta(s) -1.14 0.11 -0.84; Ta(s) 1.06 2.67 -0.51"}}, "notes": ["No barrier was sought between the gas and its adsorbed state."], "run_times": ["a search for a fragment's poses with the learned potential PET-MAD (102 atoms): 350 s on 16 vCPUs (Intel Xeon).", "a search for a step's saddles with the learned potential PET-MAD (102 atoms): 1,721 s on 16 vCPUs (AMD EPYC).", "rev-vdW-DF2 search for a saddle and its ends in our DFT code, with the learned potential PET-MAD choosing the steps, 2 runs (102 atoms): 1,516 to 4,052 s each on 16 vCPUs (AMD EPYC, Intel Xeon).", "rev-vdW-DF2 relaxation of a slab in our DFT code (96 atoms): 72 s on 16 vCPUs (AMD EPYC).", "rev-vdW-DF2 single point on a slab in our DFT code, with a search for lower electronic states, 3 runs (96 to 102 atoms): 51 to 4,923 s each on 16 vCPUs (Intel Xeon).", "r²SCAN+rVV10 single point on a slab in our DFT code, with a search for lower electronic states (96 atoms): 514 s on 16 vCPUs (Intel Xeon).", "optB88-vdW single point on a slab in our DFT code, with a search for lower electronic states (96 atoms): 78 s on 16 vCPUs (AMD EPYC).", "RPBE single point on a slab in our DFT code, with a search for lower electronic states (96 atoms): 153 s on 16 vCPUs (Intel Xeon).", "searches for saddles and their ends with a learned potential, and not DFT (102 atoms): 63 s on one shared H100.", "r²SCAN+rVV10 single point on a slab in our DFT code, with a search for lower electronic states (102 atoms): 3,819 s on 32 vCPUs (Intel Xeon).", "optB88-vdW single point on a slab in our DFT code, with a search for lower electronic states (102 atoms): 368 s on 32 vCPUs (Intel Xeon).", "RPBE single point on a slab in our DFT code, with a search for lower electronic states (102 atoms): 1,721 s on 32 vCPUs (Intel Xeon).", "rev-vdW-DF2 force constants of an adsorbate by finite differences in our DFT code (102 atoms): 2,544 s on 16 vCPUs (Intel Xeon)."]}